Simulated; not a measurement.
{"formula": "Y2NbRuSi2", "space_group": "P-4m2", "property": "a calculation that gave no result", "of": {"calculation": "magnetocrystalline anisotropy", "settings": {"functional": "r2SCAN", "self-consistent": false}}, "method": {"name": "magnetocrystalline anisotropy, for the crystal as relaxed in r²SCAN", "program": "dft"}, "notes": ["The remaining notes are on the crystal's structure and ground state.", "r²SCAN can give a metal moments that are too large, or that the real one lacks, and can choose the wrong order."], "structure": {"cell": {"a": 3.97, "c": 7.506}, "sites": [["Y", "2g", 0, 0.5, 0.3474], ["Nb", "1a", 0, 0, 0], ["Ru", "1b", 0.5, 0.5, 0], ["Si", "2g", 0, 0.5, 0.7753]], "relaxed_in": "r²SCAN", "starting_structure": "a calculated one from the Open Quantum Materials Database"}, "ground_state": {"method": "r²SCAN", "program": "dft", "energy_above_hull_meV_per_atom": 84, "magnetic_order": "antiferromagnetic"}, "notes_on_the_results": {"notes": ["The anisotropy is not settled, since the spins' response to spin–orbit coupling could not be solved."]}, "run_times": {"this_calculation": ["r²SCAN single point with force-theorem magnetic anisotropy, stopped by an error (12 atoms, 200 k-points, spin-polarised): 46 s on 16 vCPUs (AMD EPYC)."]}}